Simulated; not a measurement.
{"formula": "LaRh4Sn6", "space_group": "I-42m", "property": "electric field gradients and quadrupole couplings", "method": {"name": "r²SCAN", "program": "dft", "known_error": "In our tests on 74 crystals, 83 quadrupole couplings of various elements lay typically 10% from the measured ones, and within 25% four times in five, though small ones can be far off."}, "notes": ["The gradients are for atoms at rest. Vzz is the tensor's principal value of largest size. A coupling is the size of eQVzz/h, for the isotope's tabulated quadrupole moment Q (Stone, IAEA, INDC(NDS)-0833, 2021). A site's number counts its element's sites in the structure's order.", "Spin–orbit coupling is left out, which can move the gradients at and beside Sn. In our tests it moved some heavy elements' by next to nothing, and Bi's in Bi₂Se₃ by over half."], "caution": "Some of these results are doubtful; see the notes after them.", "structure": {"cell": {"a": 7.014, "c": 9.649}, "sites": [["La", "2a", 0, 0, 0], ["Rh", "8i", 0.1807, 0.1807, 0.417], ["Sn", "4c", 0, 0.5, 0], ["Sn", "8i", 0.1717, 0.1717, 0.6968]], "relaxed_in": "r²SCAN", "starting_structure": "a calculated one from the Open Quantum Materials Database"}, "values": {"sites": {"La": {"Vzz_1e21_V_per_m2": 17.1, "asymmetry": 0.0, "Vzz_axis": "along c", "isotope": "139La", "quadrupole_coupling_size_MHz": 85.0, "highest_NQR_line_MHz": 18.2}, "Rh": {"Vzz_1e21_V_per_m2": -4.25, "asymmetry": 0.0}, "Sn1": {"Vzz_1e21_V_per_m2": 28.8, "asymmetry": 0.1}, "Sn2": {"Vzz_1e21_V_per_m2": -23.0, "asymmetry": 0.19}}}, "ground_state": {"method": "r²SCAN", "program": "dft", "energy_above_hull_meV_per_atom": 0, "magnetic_order": "none"}, "notes_on_the_results": {"notes": ["At Rh, Sn1 and Sn2, a coarser mesh of k-points may change the gradient by up to a quarter, or by 0.04 × 10²¹ V/m² where it is small."]}, "run_times": {"this_property": ["r²SCAN single point with electric field gradients (11 atoms, 9×9×9 k-mesh): 14 s on 16 vCPUs (AMD EPYC).", "r²SCAN single point with electric field gradients (11 atoms, 7×7×7 k-mesh): 25 s on 4 vCPUs (AMD EPYC).", "Together these used 5.4 vCPU-minutes."]}}